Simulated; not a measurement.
{"material": "P6₃/mmc ZrNi₃(0001) on Pm-3m YZn(111)", "family": "joints between two conductors", "design": {"substrate": "YZn", "film": "ZrNi3", "fit": 1}, "method": "One abrupt interface between two stoichiometric slabs in vacuum, at 0 K, with the film strained to the substrate. Indices are on the axes of each space group's standard setting. Each crystal was relaxed beforehand in r²SCAN+rVV10 in VASP. The learned potential PET-MAD ranked its faces and endings, and with D3 chose the arrangement, and but for magnetic metals and some other magnets set the film's thinning and inner displacements and each slab's far face, which DFT holds as they are. r²SCAN+rVV10 in our DFT code (PAW, 480 eV, dipole correction) relaxed up to 6 Å on each side of the interface, and the same atoms of each slab alone, for up to three pairs of endings. The values are those of the pair with the highest work of separation less the cost of its two cuts, which is the potential's less what the bare slabs gain in DFT.", "check_against_measurements": {"summary": "The works were compared with published values for 30 pairs. The 6 pairs of solid elements, whose values rest on estimated surface energies, were 0.27 J/m² off (root mean square), but the 24 of a metal on a carbide, nitride or boride, mostly measured as liquid drops and then raised by 28% (the median by which the solid metals' calculated surface energies exceed their liquids' measured surface tensions), were 1.3 J/m² too high on average, and their differences hardly beat predicting none (1.15 against 1.26 J/m²). The work functions of 41 faces, nearly all of elements, were 0.31 eV off, and 0.11 eV too low on average. Works between other compounds, and the distance, are unchecked. About a fifth of the library was added after this comparison: most of its magnets, ordered alloys and semimetals, every crystal of over 24 atoms, and those with Pr, Nd or a noble gas.", "properties": {"work of separation": {"bar": "missed, with an error in a change of 1.18 J/m², against a bar of 0.45 and 1.44 for predicting no change", "least_change_taken_as_resolved": "1.45 J/m²"}, "contact potential": {"bar": "missed, with an error in a change of 0.41 eV, against a bar of 0.30 and 0.82 for predicting no change", "least_change_taken_as_resolved": "0.45 eV"}}}, "warnings": ["Nothing tests how far the two crystals would react in time, or whether this interface could be grown. Other faces, endings or oxygen contents can give very different values."], "substrate": {"formula": "YZn", "space_group": "Pm-3m", "lattice_lengths_A": [3.553, 3.553, 3.553], "face": "(111)", "cells_in_the_ending": 1, "outer_planes_before_relaxing": "Zn, Y at 1.0 Å, Zn at 2.1 Å", "on_the_relaxed_bare_face": "each element's outermost atom lies at a depth of 0.0 Å for Zn and 0.7 Å for Y", "bare_work_function_eV": 3.79}, "film": {"formula": "ZrNi3", "space_group": "P6_3/mmc", "lattice_lengths_A": [5.248, 5.248, 4.263], "face": "(0001)", "cells_in_the_ending": 1, "outer_planes_before_relaxing": "ZrNi₃, ZrNi₃ at 2.1 Å", "on_the_relaxed_bare_face": "each element's outermost atom lies at a depth of 0.0 Å for Zr and 0.2 Å for Ni", "note": "The lattice lengths are the unstrained crystal's, and the bare levels the strained film's.", "bare_work_function_eV": 4.64}, "fit": "1 cell of ZrNi₃(0001) on 1 of YZn(111), with [1-210] along [10-1], in 21.9 Å² and 36 atoms; the film is strained by −4.3% and −4.3% in the plane and +3.8% along its normal", "values": {"work_of_separation_J_per_m2": 3.81, "shortest_distance_across_A": 2.43, "contact_potential_eV": 0.86}, "standard_errors": {}, "definitions": {"work_of_separation_J_per_m2": "The energy to part the interface into two relaxed slabs, with the film still strained.", "shortest_distance_across_A": "The shortest distance between an atom of the substrate and one of the film.", "contact_potential_eV": "The film's work function less the substrate's, on the bare faces that join."}, "search": ["the learned potential PET-MAD, with D3's dispersion, relaxed 32 placings of 2 pairs of endings, and has a work of separation of 3.87 J/m² for this one", "YZn ends, before relaxing and in one cell of its face, in Zn, Y at 1.0 Å, Zn at 2.1 Å", "ZrNi₃ ends, before relaxing and in one cell of its face, in ZrNi₃, ZrNi₃ at 2.1 Å"], "other_endings": ["in the same DFT with YZn ending in Y, Zn at 1.0 Å, Y at 2.1 Å, which ranks 0.65 J/m² behind: contact potential +2.08 eV and work of separation 3.16 J/m², with a bare work function of 2.56 eV for YZn and Ni–Zn nearest across (its joined cell's furthest atom, of Zn, moved 0.91 Å)"], "bonding": "shortest distance across 2.43 Å (Ni–Zn, the film's atom first); contacts within 1.17 times their covalent radii and 0.7 Å of both atoms' shortest: Ni–Zn 13.7 per nm² at 2.43 Å, Ni–Y 13.7 per nm² at 2.94 Å, Zr–Zn 4.6 per nm² at 3.38 Å, Zr–Y 13.7 per nm² at 3.63 Å", "structure": {"cell_A": [[5.025, 0.0, 0.0], [-2.512, 4.351, 0.0], [0.0, 0.0, 38.4]], "symbols": "Y Zn Y Zn Y Zn Y Zn Y Zn Y Zn Zr Ni Ni Ni Zr Ni Ni Ni Zr Ni Ni Ni Zr Ni Ni Ni Zr Ni Ni Ni Zr Ni Ni Ni", "substrate_atoms": 12, "positions_from_the_learned_potential_A": [[2.51, 4.35, 7.26], [-0.0, 2.9, 8.15], [2.51, 1.45, 9.2], [0.0, 0.0, 10.22], [-0.0, 2.9, 11.27], [2.51, 1.45, 12.28], [2.51, 4.35, 13.3], [-0.0, 2.9, 14.37], [2.51, 1.45, 15.29], [5.02, 0.0, 16.47], [-0.01, 2.9, 17.61], [2.51, 1.45, 18.14], [-0.01, 2.9, 31.14], [3.74, 0.74, 30.93], [1.26, 0.73, 30.94], [2.5, 2.89, 30.93], [5.02, 0.0, 28.8], [1.29, 2.15, 28.84], [3.72, 2.15, 28.84], [2.5, 0.05, 28.84], [-0.01, 2.9, 26.63], [3.7, 0.76, 26.62], [1.31, 0.76, 26.62], [2.5, 2.83, 26.62], [5.02, 0.0, 24.41], [1.32, 2.14, 24.44], [3.69, 2.14, 24.44], [2.5, 0.08, 24.44], [-0.01, 2.9, 22.3], [3.72, 0.75, 22.19], [1.28, 0.75, 22.19], [2.51, 2.86, 22.18], [5.02, 0.0, 19.75], [1.27, 2.17, 20.12], [3.74, 2.17, 20.12], [2.51, 0.02, 20.12]], "relaxed_positions_A": [[2.51, 4.35, 7.26], [-0.0, 2.9, 8.15], [2.51, 1.45, 9.2], [0.0, 0.0, 10.22], [-0.0, 2.9, 11.27], [2.51, 1.45, 12.28], [2.51, 4.35, 13.27], [0.0, 2.9, 14.36], [2.51, 1.45, 15.26], [5.02, 0.0, 16.42], [-0.0, 2.9, 17.61], [2.51, 1.45, 18.2], [-0.01, 2.91, 31.18], [3.75, 0.74, 30.97], [1.26, 0.74, 30.98], [2.51, 2.89, 30.98], [5.02, 0.0, 28.84], [1.29, 2.15, 28.88], [3.72, 2.15, 28.88], [2.5, 0.05, 28.88], [-0.01, 2.9, 26.68], [3.7, 0.76, 26.66], [1.31, 0.76, 26.66], [2.51, 2.83, 26.66], [5.02, 0.0, 24.45], [1.32, 2.14, 24.48], [3.69, 2.14, 24.48], [2.51, 0.08, 24.48], [-0.01, 2.9, 22.36], [3.72, 0.75, 22.23], [1.3, 0.75, 22.23], [2.51, 2.85, 22.23], [5.02, -0.0, 19.8], [1.26, 2.17, 20.16], [3.76, 2.17, 20.16], [2.51, 0.01, 20.16]], "largest_force_eV_per_A": 0.02}, "run_times": ["structure search with the learned potential PET-MAD and D3 (36 atoms): 135 s on 16 vCPUs (AMD EPYC).", "r²SCAN+rVV10 relaxation of a slab in our DFT code, 5 runs (12 to 36 atoms): 15 to 95 s each on 16 vCPUs (AMD EPYC, Intel Xeon).", "r²SCAN+rVV10 single point of a slab in our DFT code, 5 runs (12 to 36 atoms): 11 to 93 s each on 16 vCPUs (AMD EPYC)."]}